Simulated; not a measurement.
{"material": "amorphous Sn₅₇Ga₃₃Zn₁₀ oxide", "nominal_atomic_percent": {"Ga": 12.07, "O": 63.44, "Sn": 20.84, "Zn": 3.66}, "how_its_cells_were_made": "The learned potential PET-MAD-S 1.6 cooled 6 melts of about 100 atoms (starting temperature 3200 to 3700 K) at 71 to 81 K/ps, with its pressure corrected to DFT's, to 45% of their starting temperature, and then to 300 K in a few ps. VASP, in r²SCAN+rVV10 without spin, then relaxed each glass's atoms and volume at 0 K. Springs kept the hot anions from pairing. So fast a quench leaves more disorder than a real glass has, and the composition may really crystallise or unmix.", "cell": "Number 1 of 6. One cell's values scatter about the glass's.", "atoms_in_the_cell": {"Ga": 12, "O": 64, "Sn": 21, "Zn": 4}, "structure": {"method": "A learned potential's quench, last relaxed in r²SCAN+rVV10 by our DFT code.", "cubic_cell_side_angstrom": 10.788, "positions_angstrom": {"Ga": [[0.49, 9.09, 10.69], [9.8, 8.54, 4.58], [5.3, 0.43, 10.38], [0.19, 0.44, 8.21], [1.27, 3.51, 1.5], [10.46, 5.8, 2.56], [9.97, 8.35, 7.77], [3.72, 4.98, 10.59], [9.2, 2.56, 3.08], [1.56, 7.11, 6.01], [4.13, 4.05, 5.63], [2.04, 0.64, 10.65]], "O": [[9.5, 9.2, 0.54], [5.57, 10.68, 4.12], [3.75, 0.73, 0.75], [9.47, 4.5, 3.43], [1.15, 4.8, 2.85], [5.48, 4.38, 0.98], [9.82, 6.2, 0.83], [6.93, 8.71, 7.76], [6.0, 5.85, 7.39], [1.25, 1.74, 1.22], [5.7, 7.84, 4.98], [0.2, 0.99, 6.26], [8.11, 2.49, 4.6], [10.34, 4.95, 8.61], [2.4, 0.46, 3.75], [4.32, 6.73, 0.13], [8.65, 1.96, 0.05], [5.13, 2.91, 6.82], [2.15, 1.54, 8.96], [1.33, 9.83, 7.46], [6.41, 0.96, 1.12], [0.04, 7.82, 9.3], [7.26, 6.41, 2.57], [2.48, 9.42, 9.97], [7.68, 4.23, 9.89], [3.37, 0.08, 6.4], [10.75, 8.06, 6.08], [0.27, 2.31, 3.61], [7.51, 9.29, 2.12], [0.66, 5.59, 5.63], [2.36, 5.54, 9.39], [9.83, 1.95, 8.31], [7.16, 10.33, 9.85], [0.22, 4.07, 0.08], [8.12, 8.73, 5.2], [9.88, 7.47, 3.09], [9.39, 0.8, 2.35], [3.03, 3.71, 4.14], [0.1, 9.98, 4.16], [4.53, 0.17, 8.64], [5.85, 2.29, 9.58], [4.12, 6.1, 2.72], [8.1, 5.78, 5.35], [7.41, 0.97, 6.53], [5.61, 4.41, 4.32], [2.41, 7.51, 7.57], [8.81, 6.9, 7.52], [4.56, 4.56, 8.98], [7.65, 3.34, 2.23], [1.47, 7.38, 0.67], [4.6, 8.01, 8.5], [3.97, 8.92, 2.6], [7.21, 7.18, 10.75], [8.12, 3.73, 7.28], [10.29, 3.51, 5.96], [3.61, 5.86, 5.91], [9.49, 10.06, 7.91], [4.92, 2.17, 3.06], [2.41, 8.34, 4.9], [0.32, 0.07, 10.03], [2.54, 3.18, 6.48], [3.02, 3.9, 1.08], [5.02, 9.33, 0.12], [1.47, 9.9, 1.39]], "Sn": [[6.83, 2.9, 0.49], [3.56, 1.76, 7.6], [7.5, 4.77, 3.73], [9.53, 3.36, 9.65], [3.27, 8.37, 0.75], [8.24, 0.02, 0.83], [4.01, 7.45, 4.11], [8.53, 7.66, 1.46], [1.57, 10.43, 5.5], [4.2, 0.34, 2.73], [6.37, 3.91, 8.26], [7.11, 7.29, 6.36], [6.25, 8.45, 9.61], [1.16, 3.71, 4.85], [0.54, 6.05, 10.11], [4.34, 4.02, 2.67], [3.9, 6.19, 7.93], [3.2, 9.44, 8.1], [0.62, 0.44, 2.63], [9.56, 5.21, 6.73], [9.1, 1.98, 6.38]], "Zn": [[7.62, 10.52, 7.92], [6.47, 1.42, 4.78], [5.86, 6.34, 1.25], [6.77, 9.22, 3.89]]}}, "density": {"method": "The volume that VASP's r²SCAN+rVV10 gave after the learned potential's quench.", "known_error": "It was 4% from the measured density (root mean square) in 45 oxide glasses and dense films.", "g_per_cm3": 6.1}, "thermal_conductivity": {"method": "Calculated by the harmonic theory of Allen and Feldman, in r²SCAN+rVV10 without spin, by our plane-wave PAW DFT code. That relaxed the cell's atoms again at its volume, to 0.003 eV/Å, and found its force constants by perturbation theory, at 500 eV and Γ. They were interpolated to 4×4×4 wavevectors, with the long-ranged forces of the Born charges. A mode's diffusivity sums its couplings to the others by the heat flux, and we gave that sum's delta function a Gaussian's standard deviation of 1.1 meV, which is four spacings of the lower half of the modes. The modes have Bose–Einstein statistics, and the structure is frozen at every temperature. Anharmonicity, the long free paths of sound waves, any electrons' heat and a film's interfaces are left out.", "known_error": "It usually reads low, and it failed its check on films. For about 55 bulk oxide glasses at room temperature, it gave a median 0.8 of the measured value, and 0.65 to 1.1 for eight in ten. About a quarter of those were measured as diffusivities, which we multiplied by our own heat capacities. For 19 oxide and nitride films the median was 0.8 too, but that range was 0.5 to 1.6, and it predicted the changes between one laboratory's films no better than assuming none. In–Zn and In–Ga–Zn oxides read 0.45 to 0.75, and no oxide of Hf or Zr could be checked. Other temperatures are nearly unchecked, and the cold values can be much lower still, as Si₃N₄'s was at 100 K.", "at_300_k_w_per_m_k": 0.837, "along_x_y_and_z_at_300_k_w_per_m_k": [0.831, 0.857, 0.822], "by_temperature_w_per_m_k": {"100 K": 0.444, "150 K": 0.6, "200 K": 0.708, "250 K": 0.783, "300 K": 0.837, "400 K": 0.903, "500 K": 0.939, "600 K": 0.961}}, "dielectric_response": {"method": "Perturbation theory in r²SCAN+rVV10 by our DFT code, on a shifted 2×2×2 mesh, with the ions' part from the harmonic modes at Γ. One soft mode can dominate that part in a cell.", "known_error": "These weren't themselves checked against measurements. In 356 oxide cells both constants were a median 2% above those of a method in VASP, whose static constant erred by about 25% against measured oxides. That one was 1.6 to 1.8 times too high for five of nine films with much La or Zr, and only 0.4 to 0.6 of the four highest measured constants, those of Nb₂O₅, SrTa₂O₆, LaLuO₃ and a bismuth borate.", "electronic_dielectric_constant": 4.12, "static_dielectric_constant": 13.4, "mean_born_charges_e": {"Ga": 3.05, "O": -2.05, "Sn": 4.11, "Zn": 2.15}}, "run_times": ["r²SCAN+rVV10 relaxation, perturbation theory with a field and Allen–Feldman sums in our DFT code (101 atoms): 582 s on 16 vCPUs (AMD EPYC)."]}